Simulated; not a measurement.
{"formula": "LaScRh2Ga2", "space_group": "P-3m1", "property": "orbital make-up of the electronic states", "method": {"name": "r²SCAN, with Löwdin's projections of the states", "program": "our DFT code", "known_error": "In our tests on 61 crystals, our DFT code and VASP agreed within 0.05 eV on a centre and 1 point on a share nine times in ten, but another choice of orbitals often changes a share by 10 to 60% of itself, and typically moves a centre by 0.1 eV, or by 0.3 for an early metal's d and 0.7 for a metal's p."}, "notes": ["Our DFT code projects the states on free atoms' orbitals, made orthogonal by Löwdin's method, and our own script averages over energy, so counts and shares are approximate.", "A shell's centre is the mean energy of the middle 80% of its filled states, over all its element's atoms, and its marks are the means around their 10% and 90% points. Its count includes its share of the bonds, so a formally empty shell has one too.", "Energies are from the Fermi level, and states are counted down to −12 eV, or −17 for La 5d, Sc 3d, Ga 4s and Ga 4p. A shell may have gaps between its marks, so its centre is a mean and needn't be a level. Weight in a distant band can pull a mark far out, and the centre too.", "Densities of states are of both spins, and are converged to about 5%, except beside narrow peaks and in dips. Those at the Fermi level are averaged over about 0.1 eV, so beside a steep edge they take in its tail.", "The rest of the states lies in shells that aren't named, such as most elements' outer s, or in no orbital, as between the atoms. Most metals' empty p shells aren't projected on, so their neighbours' counts and shares take in part of that weight.", "The d shells of La and Sc are wide enough to take in part of the neighbours' states, so their weight in the filled states and at the Fermi level can be too high.", "The f shell of La is empty in the free atom, so its count is mixed in from other states, and its weight in the filled states and at the Fermi level depends much on the projection."], "structure": {"cell": {"a": 4.358, "c": 7.19}, "sites": [["La", "1a", 0, 0, 0], ["Sc", "1b", 0, 0, 0.5], ["Rh", "2d", "1/3", "2/3", 0.3588], ["Ga", "2d", "1/3", "2/3", 0.718]], "relaxed_in": "r²SCAN", "starting_structure": "a calculated one from the Alexandria database"}, "values": {"filled_shells": {"La 5d": {"electrons_per_atom": 2.1, "centre_eV": -1.86, "lower_mark_eV": -5.7, "upper_mark_eV": -0.4}, "La 4f": {"electrons_per_atom": 0.1, "centre_eV": -1.47, "lower_mark_eV": -4.2, "upper_mark_eV": -0.1}, "Sc 3d": {"electrons_per_atom": 1.8, "centre_eV": -2.61, "lower_mark_eV": -5.9, "upper_mark_eV": -0.5}, "Rh 4d": {"electrons_per_atom": 8.4, "centre_eV": -2.66, "lower_mark_eV": -4.2, "upper_mark_eV": -1.4}, "Ga 4s": {"electrons_per_atom": 1.2, "centre_eV": -6.62, "lower_mark_eV": -7.8, "upper_mark_eV": -2.1}, "Ga 4p": {"electrons_per_atom": 2.2, "centre_eV": -2.53, "lower_mark_eV": -4.4, "upper_mark_eV": -0.5}}, "states_at_the_fermi_level_per_eV_per_atom": 0.76, "mean_states_per_eV_per_atom_in_ranges_from_the_fermi_level": {"−1.5 to 0 eV": 0.58, "−0.3 to 0 eV": 0.46, "0 to 0.3 eV": 0.73, "0 to 1.5 eV": 0.64}, "shares_at_the_fermi_level_percent": {"Ga 4p": 37, "La 5d": 21, "Rh 4d": 20, "Sc 3d": 11, "La 4f": 3, "Ga 4s": 1, "the rest": 7}, "states_at_the_fermi_level_per_eV_per_atom_of_its_element": {"La 5d": 0.94, "La 4f": 0.16, "Sc 3d": 0.52, "Rh 4d": 0.45, "Ga 4s": 0.023, "Ga 4p": 0.85}}, "ground_state": {"method": "r²SCAN", "program": "our DFT code", "energy_above_hull_meV_per_atom": 33, "magnetic_order": "none"}, "notes_on_the_results": {"notes": ["Within 1.5 eV of the Fermi level the density of states, per eV and atom and averaged over about 0.1 eV, is highest (0.92) at −1.00 eV. Within 1.5 eV of the Fermi level it is lowest (0.30) at −0.25 eV."]}, "run_times": {"this_property": ["Our DFT code, r²SCAN single point with density of states (6 atoms, 500 k-points, 2,601-point k-mesh for the density of states): 11 s on 16 vCPUs (AMD EPYC)."]}}